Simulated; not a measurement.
{"formula": "Fe", "space_group": "Im-3m", "property": "the elastic constants, and the bulk, shear and Young's moduli", "method": {"name": "small strains, starting from the crystal as relaxed in vdW-DF-cx", "program": "VASP 6.6.1", "run_in": "vdW-DF-cx", "as_run": ["VASP strained the relaxed crystal, in vdW-DF-cx."], "in_general": "The cell is strained slightly along each independent direction, its atoms are relaxed, and the elastic constants are read from the stresses, in the ground state's own method and magnetic order. The moduli are Hill's means for a dense polycrystal at 0 K. They say how a perfect crystal gives at first, and nothing of when it yields or breaks. Our DFT code, VASP or ABINIT gives the forces and stresses, and our own scripts fit the constants to them. Outside our DFT code they also relax the atoms, and they correct VASP's stress for its cutoff."}, "notes": ["VASP strained the relaxed crystal, in vdW-DF-cx."], "caution": "Some of these results are doubtful; see the notes after them.", "values": {"bulk_modulus_in_GPa": null, "shear_modulus_in_GPa": null, "Young's_modulus_in_GPa": null}, "structure": {"cell": {"a": 2.795}, "sites": [["Fe", "2a", 0, 0, 0]], "relaxed_in": "vdW-DF-cx", "starting_structure": "a measured one from the Crystallography Open Database"}, "notes_on_the_results": {"notes": ["Stiffness: no reliable result. A strained cell lies 2.0 meV per atom lower than it would if its stress were linear in the strain, so the stresses give no reliable elastic constants. That can happen where a strain lets an open shell's orbitals or spins settle into another state, or where the crystal is near an instability.", "A linear fit to the stresses all the same gives, in GPa, C₁₁ = 318, C₁₂ = 171, C₄₄ = 123 (atoms relaxed under strains of about 2%). Hill's mean of those gives a bulk modulus of 220 GPa and a shear modulus of 100 GPa. These numbers may be far off, and don't count as results."]}, "run_times": {"this_calculation": ["The learned potential PET-OMat, finite-difference Hessian to precondition DFT's relaxation, 3 runs (1 atom): 1 s each on 4 vCPUs (AMD EPYC), summing to 3 s.", "VASP, vdW-DF-cx relaxation in a fixed cell for the elastic constants, 3 runs (1 atom, 34×34×34 k-mesh, spin-polarised, 1 step): 56 s to 5.3 min each on 16 vCPUs, summing to 10 min.", "Together these used 2.8 vCPU-hours."]}}